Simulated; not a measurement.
{"formula": "Sn2P2O7", "space_group": "P-1", "property": "Seebeck coefficient against doping and temperature", "of": {"carriers": "electrons"}, "method": {"name": "Boltzmann equation at a constant relaxation time, on HSE06's bands with spin–orbit coupling, as our own script fitted them to its levels and r²SCAN's", "program": "The DFT code and BoltzTraP2 26.3.1", "known_error": "In our only tests with gaps over 1 eV in r²SCAN, on three oxides and TiCoSb, whose gaps reach 2.2 eV, it fell short of all 14 measured coefficients, typically by a third. Our checks add no k-points between the lines that a note describes, so a value can occasionally be off by several times what they show, above all where many bands cross near an edge, as in a supercell."}, "notes": ["Each mass is that of one parabolic band with as many electrons and the same conductivity or Seebeck coefficient. The Seebeck mass is null where no such band was found.", "The values without an axis are for grains of all orientations side by side. In so low a symmetry the axes are the conductivity's principal ones, which are found anew at each doping and temperature.", "While one sign of carrier conducts, the coefficient depends on how the relaxation time changes with energy, and not on its length. The second set of values has scattering in proportion to the density of states, which in doped crystals missed measurements by more, nearly always falling short, and sometimes had the wrong sign.", "The highest power factor is sought among the dopings of 10¹⁷ to 10²¹ per cm³ that give the coefficient the carriers' own sign, and leave the Fermi level within 0.5 eV of the gap.", "Doping only moves the Fermi level in the static crystal's bands, which is crude at 10²¹ per cm³. Phonon drag and polarons are left out, and whether the crystal can be so doped or so heated isn't calculated.", "The remaining notes are on the crystal's structure and ground state.", "The gap in r²SCAN is typically 20 to 30% too narrow, by our tests."], "structure": {"cell": {"a": 5.32, "b": 11.554, "c": 11.699, "alpha": 99.82, "beta": 98.19, "gamma": 97.97}, "sites": [["Sn", "2i", 0.1549, 0.341, 0.4662], ["Sn", "2i", 0.2294, 0.8631, 0.9698], ["Sn", "2i", 0.2854, 0.0053, 0.6444], ["Sn", "2i", 0.3113, 0.5584, 0.1297], ["P", "2i", 0.1824, 0.2161, 0.8473], ["P", "2i", 0.1961, 0.7642, 0.3496], ["P", "2i", 0.2974, 0.62, 0.7626], ["P", "2i", 0.303, 0.1727, 0.2395], ["O", "2i", 0.0345, 0.7678, 0.0833], ["O", "2i", 0.0937, 0.2531, 0.7226], ["O", "2i", 0.1344, 0.5979, 0.6403], ["O", "2i", 0.1349, 0.1791, 0.3353], ["O", "2i", 0.1514, 0.1249, 0.1167], ["O", "2i", 0.1534, 0.7593, 0.4752], ["O", "2i", 0.1817, 0.6939, 0.8545], ["O", "2i", 0.2295, 0.0882, 0.8171], ["O", "2i", 0.3335, 0.8847, 0.3389], ["O", "2i", 0.3196, 0.6602, 0.2996], ["O", "2i", 0.3533, 0.5035, 0.7947], ["O", "2i", 0.429, 0.3009, 0.9056], ["O", "2i", 0.4217, 0.3105, 0.2458], ["O", "2i", 0.4695, 0.8913, 0.7382]], "relaxed_in": "r²SCAN", "starting_structure": "a measured one from the Crystallography Open Database"}, "values": {"net_doping_per_cm3": [1e+18, 1e+19, 1e+20, 1e+21], "seebeck_coefficient_microvolt_per_K": {"300 K": [-477, -282, -114, 4], "600 K": [-566, -368, -179, -25], "900 K": [-611, -414, -219, -55]}, "seebeck_coefficient_with_scattering_by_density_of_states_microvolt_per_K": {"300 K": [-429, -235, -76, 31], "600 K": [-513, -316, -131, 26], "900 K": [-559, -361, -168, 7]}, "seebeck_coefficient_by_axis_microvolt_per_K": {"best conducting": {"300 K": [-477, -282, -116, 9], "600 K": [-567, -370, -181, -22], "900 K": [-612, -414, -219, -56]}, "second": {"300 K": [-478, -283, -113, -13], "600 K": [-569, -372, -184, -36], "900 K": [-618, -420, -227, -55]}, "third": {"300 K": [-475, -280, -109, 34], "600 K": [-558, -360, -170, -11], "900 K": [-601, -403, -208, -51]}}, "conductivity_over_relaxation_time_1e18_per_ohm_m_s": {"300 K": [0.032, 0.32, 3.1, 16], "600 K": [0.03, 0.3, 2.8, 15], "900 K": [0.026, 0.25, 2.4, 14]}, "conductivity_over_relaxation_time_by_axis_1e18_per_ohm_m_s": {"best conducting": {"300 K": [0.047, 0.47, 4.5, 23], "600 K": [0.044, 0.44, 4.2, 21], "900 K": [0.038, 0.38, 3.6, 20]}, "second": {"300 K": [0.028, 0.28, 2.7, 18], "600 K": [0.026, 0.26, 2.5, 16], "900 K": [0.023, 0.23, 2.2, 14]}, "third": {"300 K": [0.022, 0.22, 2.0, 6.8], "600 K": [0.019, 0.19, 1.8, 7.2], "900 K": [0.016, 0.16, 1.5, 7.1]}}, "fermi_level_above_the_conduction_band_bottom_eV": {"300 K": [-0.08, -0.02, 0.08, 0.33], "600 K": [-0.21, -0.09, 0.05, 0.32], "900 K": [-0.38, -0.2, 0.0, 0.29]}, "conductivity_mass_in_electron_masses": {"300 K": [0.87, 0.87, 0.91, 1.8], "600 K": [0.95, 0.95, 0.99, 1.9], "900 K": [1.1, 1.1, 1.2, 2.0]}, "seebeck_mass_in_electron_masses": {"300 K": [0.88, 0.88, 0.91, null], "600 K": [0.87, 0.87, 0.86, 0.42], "900 K": [0.83, 0.83, 0.81, 0.62]}, "highest_power_factor_over_relaxation_time_1e10_W_per_m_K2_s": {"300 K": 4.0, "600 K": 9.3, "900 K": 12}, "doping_at_that_power_factor_per_cm3": {"300 K": 7e+19, "600 K": 1e+20, "900 K": 2e+20}, "seebeck_coefficient_at_that_power_factor_microvolt_per_K": {"300 K": -132, "600 K": -159, "900 K": -176}, "gap_of_these_bands_eV": 4.43}, "ground_state": {"method": "r²SCAN", "program": "dft", "energy_above_hull_meV_per_atom": 0, "magnetic_order": "none"}, "notes_on_the_results": {"notes": ["The bands are r²SCAN's, corrected by a fit to HSE06's own levels at 34 k-points. Near the edges the fit misses a point that is left out of it by about 2 meV, on average.", "The bands have a gap of 4.43 eV, against a gap of 3.77 eV in r²SCAN with spin–orbit coupling.", "Within 0.3 eV of their bottom, the conduction bands have minima at the zone-boundary point k = (−0.5, 0.5, 0.5) (one valley). Here k is in the reciprocal axes of the conventional cell. Valleys with a barrier of under 15 meV between them count as one. Where two bands cross, the interpolation can make the crossing look like a valley.", "The sums count the calculated bands' states within 1.2 eV of the band edges, with BoltzTraP2's limit on the Fermi function's argument (fd._FD_XMAX) set to 60. For the second set, our script finds the mean squared velocity at each energy in bins of 0.005 meV, on up to eight randomly shifted k-meshes.", "BoltzTraP2 interpolated the bands from 381 k-points that symmetry leaves distinct, and misses further points near the edges by about 1 meV. The crystal's lattice planes lie up to 11.4 Å apart, so each k-point near a band edge was put on a line of 12 across the zone, at right angles to those planes. As a check, the sums were repeated with lines of half as many, and with a Fourier series that is smoother from one line to the next, each time with other random shifts. That changes the given tables of Seebeck coefficients and conductivities by 4% or less, with a coefficient's size taken as at least 86 μV/K and at most 500."]}, "run_times": {"this_property": ["r²SCAN+SOC single point with band energies, 6 runs (44 atoms, 16 k-points): from 49 s (bands at 4 k-points) to 3.6 min (bands at 43 k-points) on 16 vCPUs (Intel Xeon), summing to 12 min.", "Gaussian-process model of a hybrid's correction to the bands, 3 runs: 1 to 2 s each on 4 vCPUs (AMD EPYC), summing to 4 s.", "HSE06+SOC single point with band energies, 5 runs (44 atoms, 6 k-points, bands at 6 k-points, light settings): 4.1 to 4.9 min each on 32 vCPUs (Intel Xeon), summing to 23 min.", "r²SCAN+SOC single point with band energies, 6 runs (44 atoms, 16 k-points): from 2.2 min (bands at 42 k-points) to 4.8 min (bands at 43 k-points) on 16 vCPUs (Intel Xeon), summing to 21 min.", "BoltzTraP2, band interpolation and Boltzmann transport, 3 runs (44 atoms, 14 bands): from 16 s to 20 s (both of those: 381 irreducible k-points) on 4 vCPUs (AMD EPYC), summing to 53 s.", "BoltzTraP2, band interpolation and search for valleys (44 atoms, 14 bands, 134 irreducible k-points): 3 s on 4 vCPUs (AMD EPYC).", "Together these used 21 vCPU-hours."]}}